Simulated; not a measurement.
{"formula": "TlCrF4", "space_group": "C2/c", "property": "relaxed structure and formation energy", "method": {"name": "r²SCAN+U (U = 1 eV on Cr)", "program": "our DFT code", "known_error": "On oxides and halides with a U in our tests, it missed measured formation enthalpies by 0.03 eV per atom and volumes by 1% on average. Its competing phases and elements may have used any of our builds. Put on one zero, their energies agreed within 0.13 meV per atom in nine of ten, but about one magnetic run in fifty ended in another state."}, "notes": ["A learned potential took the relaxation's first steps, and DFT finished it. No distortion of lower symmetry was looked for, except any that an order of spins or orbitals brings, so the crystal may be unstable against one.", "The values with spin–orbit coupling rest on a further run, with no atom moved and the spins started along c. All the others leave it out. In our tests on six compounds, our DFT code and VASP differed by 0.01 eV per atom on average in the coupling's effect on the formation energy.", "The hull is built from a list of measured and predicted phases of these elements, in the same method. Most of those were relaxed by a learned potential and then loosely by DFT, which in a few left the potential's cell as it was.", "The energies of the metals with a U, and of O₂, F₂ and Cl₂, each have a shift that is fitted to measured formation enthalpies.", "In our tests on fluorides of Cr and Co, the method favoured the metal's higher valence by about 0.2 eV per metal atom, which bears on the energy above the hull.", "A label such as F1 counts that element's sites, in the structure's order.", "The formation energy is relative to hcp Tl, Cr's fitted energy and F₂'s fitted energy.", "Our list of phases has no other structure of this formula, so none was compared.", "In our tests on five chlorides and bromides, the gap in r²SCAN with a U was up to 1.5 eV too narrow. We have tested no fluoride, whose gap may be several eV too narrow.", "r²SCAN+U can choose the wrong magnetic order, or give one to a crystal that really has none."], "caution": "Some of these results are doubtful; see the notes after them.", "structure": {"cell": {"a": 13.883, "b": 5.204, "c": 5.223, "beta": 111.88}, "sites": [["Tl", "4e", 0, 0.2373, 0.25], ["Cr", "4c", 0.25, 0.25, 0], ["F", "8f", 0.1082, 0.3349, 0.8392], ["F", "8f", 0.2199, 0.0582, 0.2773]], "relaxed_in": "r²SCAN+U (U = 1 eV on Cr)", "before_relaxation": {"source": "a calculated one, made by putting other elements into a structure from the Materials Project or the Crystallography Open Database and relaxing it with the learned potential PET-OMat", "space_group": "C2/c", "cell": {"a": 14.181, "b": 5.325, "c": 5.351, "beta": 111.58}, "sites": [["Tl", "4e", 0, 0.2411, 0.25], ["Cr", "4c", 0.25, 0.25, 0], ["F", "8f", 0.1089, 0.335, 0.8428], ["F", "8f", 0.2187, 0.0538, 0.272]]}}, "values": {"formation_energy_eV_per_atom": -2.727, "energy_above_hull_meV_per_atom": 0, "band_gap_eV": 3.1, "gap_is_direct": false, "least_direct_gap_eV": 3.22, "density_g_per_cm3": 6.3, "volume_Å3_per_atom": 14.59, "magnetic_order": "antiferromagnetic", "kind_of_order_is_decided_in_this_method": true, "net_moment_μB_per_formula_unit": 0.0, "formation_energy_with_spin_orbit_eV_per_atom": -2.694, "band_gap_with_spin_orbit_eV": 3.08, "dimensions_of_bonding": 3, "is_polar": false, "nearest_neighbours_Å": {"Cr–F": 1.88, "Tl–F": 2.63}, "neighbours": {"Tl": "8 F at 2.63 to 3.14 Å [2 more F at 3.29 Å]", "Cr": "6 F (2 at 1.88 and 4 at 1.93 Å) [CrF₆ octahedron]", "F1": "1 Cr at 1.88 Å and 3 Tl (1 at 2.63, 1 at 2.92 and 1 at 3.09 Å)", "F2": "2 Cr at 1.93 Å (145° apart) and 1 Tl at 3.14 Å"}, "shortest_distances_of_other_pairs_Å": {"Tl–Tl": 3.59, "Cr–Cr": 3.69}, "lowest_mixture_of_other_formulas": [{"formula": "Tl3CrF6", "space_group": "P2_1/c", "share_of_atoms": 0.556, "formation_energy_eV_per_atom": -2.423, "structure_is_by_analogy": true}, {"formula": "CrF3", "space_group": "R-3c", "share_of_atoms": 0.444, "formation_energy_eV_per_atom": -3.044, "structure_is_from": "the Materials Project"}], "energy_above_that_mixture_meV_per_atom": -27}, "notes_on_the_results": {"notes": ["Through its 8 F, Tl shares faces with 2 Tl, edges with 2 Tl and 2 Cr, and corners with 6 Cr. Through its 6 F, Cr shares edges with 2 Tl, and corners with 6 Tl and 4 Cr (Cr–F–Cr 145°).", "The relaxed crystal is itself among the listed phases, one built by analogy with a form of TlMnF₄.", "In rougher runs, whose k-points may differ, another magnetic order lies only 2.5 meV per Cr above the one that is given, and has a gap in r²SCAN+U that is about 0.3 eV narrower.", "Occupations of the d shells' natural orbitals, out of 1 for each spin, with U = 1 eV on Cr: Cr, majority 0.98 × 2, 0.97, 0.26, 0.21 and minority 0.21, 0.18, 0.09 × 2, 0.08.", "The band gap is indirect, from the zone-boundary point k = (0.5, 0.5, −0.5) to Γ. The least direct gap lies at the zone-boundary point k = (1, 0, 0). Here k is in the reciprocal axes of the conventional cell."]}, "run_times": {"relaxation_and_ground_state": ["Our DFT code, r²SCAN+U single point, 9 runs: from 8 s (12 atoms, 60 k-points, light settings) to 28 s (12 atoms, 60 k-points, spin-polarised) on 4 vCPUs (Intel Xeon), summing to 2.8 min.", "Our DFT code, r²SCAN+U single point, 5 runs (24 atoms, spin-polarised, light settings): from 6 s (32 k-points) to 11 s (36 k-points) on 16 vCPUs, summing to 37 s.", "Our DFT code, r²SCAN+U relaxation (12 atoms, 60 k-points, spin-polarised, 8 steps): 60 s on 4 vCPUs (Intel Xeon).", "Our DFT code, r²SCAN+U relaxation (12 atoms, 200 k-points, spin-polarised, 2 steps): 3 s on one H100 GPU.", "Our DFT code, r²SCAN+U relaxation (12 atoms, 200 k-points, spin-polarised, 5 steps): 20 s on 16 vCPUs (AMD EPYC).", "Our DFT code, r²SCAN+U single point with band energies (12 atoms, 200 k-points, bands at 150 k-points, spin-polarised): 24 s on 16 vCPUs (Intel Xeon).", "Our DFT code, r²SCAN+U single point with band energies, 2 runs (12 atoms, spin-polarised): 40 s (32 k-points, bands at 14 k-points) and 69 s (200 k-points, bands at 28 k-points) on 4 vCPUs.", "Our DFT code, r²SCAN+U+SOC single point with band energies (12 atoms, 32 k-points, bands at 14 k-points): 18 s on 4 vCPUs (Intel Xeon 6975P-C).", "Together these used 45 vCPU-minutes and 3 s of an H100."]}}